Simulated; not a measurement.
{"material": "amorphous Zr₀.₉Al₀.₁O₁.₆₇N₀.₁₉ on Si", "family": "amorphous insulators on silicon, germanium and other cubic channels", "design": {"channel": "Si", "host": "Zr", "guest": "Al", "share": 0.1, "nitrogen": 0.1}, "what": "one periodic stack of amorphous Zr₀.₉Al₀.₁O₁.₆₇N₀.₁₉ and Si(001), with two interfaces", "formula": "Al4Zr36N10O79Si88", "method": "A stack is periodic, with two abrupt interfaces on Si(001), and has no native oxide, interlayer, hydrogen or fixed charge. The insulator has just enough extra anions to take the electrons of the faces' cut bonds. The insulator was melted and quenched between the faces by the learned potential PET-MAD, with every mass set to 25 u, under restraints that keep the channel whole, its back bonds free of anions, the anions apart and the film unpolarised. Then r²SCAN relaxed it for up to about eight steps at one k-point, with the channel's inner planes held, and lined up the two sides by the potentials at their atoms. The insulator's edges are medians over 6 cells of the glass alone, which PET-MAD quenched and r²SCAN relaxed. They are from PBE0 with 1/ε∞ of exact exchange, in one snapshot of PET-MAD's zero-point and 300 K vibrations. The channel's edges are HSE06's at r²SCAN's lattice, with the valence edge raised as spin–orbit coupling raises r²SCAN's. The code is our DFT code, but for the channel's lattice and spin–orbit shift and the glass's ε∞, which are VASP's.", "check_against_measurements": {"summary": "This method failed its check, against internal photoemission from one group on 12 channels and photoemission from seven groups on silicon. Between channels, a change in the insulator's conduction edge over the channel's valence edge was 0.68 eV off (root mean square), where 0.5 was allowed and predicting no change gives 0.70. A change of insulator was 0.69 eV off for electrons, against 0.64, and 0.87 for holes, against 0.92. Without silica, both were about twice as far off as predicting no change. Against internal photoemission, the conduction edges of insulators other than silica lay 0.5 eV too low on silicon, on average, and 0.5 eV too high on germanium. Barriers for holes were 0.7 eV too high on average, and Al₂O₃'s and HfO₂'s on silicon 0.9 to 2.3 eV too high. Nine of the alloy channels weren't compared, SiGe among them. The channel's gap, which the barrier for electrons subtracts, is unchecked, as are the density, the permittivity and the bonds.", "properties": {}}, "caveats": ["The potential feels no long-range field, and it sets where the ions near the interface end up, and so the interface's dipole. Melting eight pairs again in r²SCAN moved their mean barriers by up to 0.7 eV, and the standard errors leave that out.", "A stack has a gap if r²SCAN gives it over 0.3 eV at its one k-point. The others are averaged in, and the mean is unsound if they are the majority.", "By our own rule, a cell is partly crystallised if its cations' strongest Bragg peak is over half a perfect crystal's. Glassy ones have 0.15 to 0.4 of it, and some lie between.", "The hybrid's gaps of these glasses can miss those of real films by about 2 eV either way. Silica's is 9.9 eV against a measured 8.9 (Afanas'ev and Stesmans, 2000)."], "why_null": "On silicon, melts by this potential put the conduction edges of Al₂O₃, AlN and ZrO₂ 0.9 to 1.7 eV below those from internal photoemission, so such melts' barriers are left null where the cations are mostly Al or mostly Zr.", "against_photoemission": "This very pair wasn't compared. In the check's ZrO₂ on Si, the insulator's conduction edge over the channel's valence edge is 0.57 eV below the median of 3 series of measurements (whose values span 1.0 eV), and the barrier for holes is 0.30 eV above the median of 3 series of measurements (whose values span 0.6 eV). Nitrogen moves the valence edge, and this design may miss by another amount.", "this_stack": {"electron_barrier_ev": null, "hole_barrier_ev": null, "r2scan_gap_at_one_k_point_ev": 1.211}, "mean_of_all_stacks": {"electron_barrier_ev": null, "hole_barrier_ev": null, "percent_with_a_gap": 70.0}, "partly_crystallised": false, "strongest_bragg_peak_of_the_cations": 0.219, "mean_atom_of_the_channel_faces": {"bonds_to_insulator_anions": 2.0, "bonds_to_insulator_cations": 0.062, "bonds_along_the_face": 0.0, "share_with_under_four_bonds": 0.0}, "largest_force_left_ev_angstrom": 0.42, "quench_ps": 14.1, "structure_from_learned_potential": {"lattice_angstrom": [[10.88, 0.0, 0.0], [0.0, 10.88, 0.0], [0.0, 0.0, 29.597]], "sites_fractional": [["Si", 0.0155, 0.0326, 0.4631], ["Si", 0.2091, 0.239, 0.4651], ["Si", 0.0213, 0.5133, 0.4512], ["Si", 0.2177, 0.7249, 0.4658], ["Si", 0.5123, 0.0216, 0.4648], ["Si", 0.7319, 0.217, 0.4605], ["Si", 0.5219, 0.5121, 0.4648], ["Si", 0.7237, 0.724, 0.4594], ["Si", 0.1319, 0.3735, 0.4093], ["Si", 0.363, 0.1257, 0.4197], ["Si", 0.1266, 0.8814, 0.4185], ["Si", 0.3744, 0.6252, 0.4198], ["Si", 0.6255, 0.3703, 0.417], ["Si", 0.872, 0.1181, 0.4127], ["Si", 0.6141, 0.8738, 0.4167], ["Si", 0.8736, 0.6292, 0.4124], ["Si", 0.997, 0.2486, 0.3675], ["Si", 0.2515, 0.9989, 0.3695], ["Si", 0.0014, 0.7577, 0.3691], ["Si", 0.2576, 0.5032, 0.3679], ["Si", 0.4939, 0.248, 0.3709], ["Si", 0.745, 0.993, 0.3684], ["Si", 0.4942, 0.7486, 0.3695], ["Si", 0.7487, 0.4971, 0.3686], ["Si", 0.125, 0.125, 0.3216], ["Si", 0.375, 0.375, 0.3216], ["Si", 0.125, 0.625, 0.3216], ["Si", 0.375, 0.875, 0.3216], ["Si", 0.625, 0.125, 0.3216], ["Si", 0.875, 0.375, 0.3216], ["Si", 0.625, 0.625, 0.3216], ["Si", 0.875, 0.875, 0.3216], ["Si", 0.0, 0.0, 0.2757], ["Si", 0.25, 0.25, 0.2757], ["Si", 0.0, 0.5, 0.2757], ["Si", 0.25, 0.75, 0.2757], ["Si", 0.5, 0.0, 0.2757], ["Si", 0.75, 0.25, 0.2757], ["Si", 0.5, 0.5, 0.2757], ["Si", 0.75, 0.75, 0.2757], ["Si", 0.125, 0.375, 0.2297], ["Si", 0.375, 0.125, 0.2297], ["Si", 0.125, 0.875, 0.2297], ["Si", 0.375, 0.625, 0.2297], ["Si", 0.625, 0.375, 0.2297], ["Si", 0.875, 0.125, 0.2297], ["Si", 0.625, 0.875, 0.2297], ["Si", 0.875, 0.625, 0.2297], ["Si", 0.0, 0.25, 0.1838], ["Si", 0.25, 0.0, 0.1838], ["Si", 0.0, 0.75, 0.1838], ["Si", 0.25, 0.5, 0.1838], ["Si", 0.5, 0.25, 0.1838], ["Si", 0.75, 0.0, 0.1838], ["Si", 0.5, 0.75, 0.1838], ["Si", 0.75, 0.5, 0.1838], ["Si", 0.125, 0.125, 0.1378], ["Si", 0.375, 0.375, 0.1378], ["Si", 0.125, 0.625, 0.1378], ["Si", 0.375, 0.875, 0.1378], ["Si", 0.625, 0.125, 0.1378], ["Si", 0.875, 0.375, 0.1378], ["Si", 0.625, 0.625, 0.1378], ["Si", 0.875, 0.875, 0.1378], ["Si", 0.0056, 0.9944, 0.0894], ["Si", 0.2525, 0.2486, 0.0919], ["Si", 0.0004, 0.4964, 0.0935], ["Si", 0.2541, 0.7497, 0.0875], ["Si", 0.5015, 0.9964, 0.0917], ["Si", 0.7554, 0.2509, 0.0896], ["Si", 0.5043, 0.4944, 0.0904], ["Si", 0.7573, 0.7483, 0.0934], ["Si", 0.1225, 0.3724, 0.0479], ["Si", 0.376, 0.1221, 0.0457], ["Si", 0.1317, 0.8789, 0.0372], ["Si", 0.3776, 0.6105, 0.0429], ["Si", 0.6356, 0.3785, 0.0408], ["Si", 0.8826, 0.122, 0.0443], ["Si", 0.636, 0.873, 0.0483], ["Si", 0.885, 0.6255, 0.048], ["Si", 0.0213, 0.2366, 0.9992], ["Si", 0.2408, 0.0335, 0.9907], ["Si", 0.0272, 0.7178, 0.9984], ["Si", 0.2274, 0.4959, 0.9971], ["Si", 0.5231, 0.2245, 0.0016], ["Si", 0.7338, 0.0201, 0.0], ["Si", 0.5287, 0.7293, 0.0054], ["Si", 0.746, 0.5353, 0.9967], ["Zr", 0.8682, 0.6685, 0.9012], ["Zr", 0.4376, 0.3748, 0.6971], ["N", 0.9679, 0.3866, 0.5733], ["O", 0.9691, 0.429, 0.7413], ["O", 0.6707, 0.3767, 0.8915], ["O", 0.2739, 0.4654, 0.687], ["O", 0.7926, 0.2606, 0.698], ["O", 0.0594, 0.4319, 0.6506], ["O", 0.4715, 0.8227, 0.9694], ["O", 0.6837, 0.4101, 0.5742], ["Zr", 0.3216, 0.8442, 0.7685], ["Zr", 0.7309, 0.1516, 0.7949], ["O", 0.1132, 0.2071, 0.7612], ["Zr", 0.6865, 0.4956, 0.8272], ["O", 0.9193, 0.7248, 0.6791], ["O", 0.8788, 0.1858, 0.8706], ["Zr", 0.885, 0.9995, 0.8943], ["N", 0.1414, 0.6221, 0.979], ["N", 0.6224, 0.1228, 0.4828], ["O", 0.0287, 0.3616, 0.8546], ["O", 0.1283, 0.6787, 0.6355], ["Al", 0.1286, 0.3846, 0.5977], ["O", 0.6252, 0.1207, 0.9885], ["O", 0.444, 0.6562, 0.6825], ["O", 0.206, 0.0116, 0.7092], ["O", 0.4866, 0.2147, 0.5689], ["O", 0.9974, 0.8888, 0.7356], ["Zr", 0.3811, 0.3608, 0.5587], ["O", 0.3429, 0.0187, 0.7914], ["O", 0.6558, 0.9362, 0.6622], ["O", 0.1139, 0.6159, 0.4749], ["Zr", 0.1023, 0.8188, 0.6821], ["O", 0.0348, 0.2106, 0.6722], ["O", 0.5143, 0.2087, 0.6815], ["O", 0.9855, 0.6572, 0.7907], ["O", 0.8572, 0.5134, 0.8574], ["O", 0.4613, 0.2673, 0.9527], ["Zr", 0.072, 0.5243, 0.8216], ["O", 0.6399, 0.7419, 0.7059], ["N", 0.8563, 0.8283, 0.8625], ["O", 0.1452, 0.1575, 0.9783], ["O", 0.2744, 0.3066, 0.5074], ["Zr", 0.0392, 0.1923, 0.8244], ["O", 0.4335, 0.9188, 0.7163], ["O", 0.9515, 0.4252, 0.4883], ["O", 0.6113, 0.4725, 0.6922], ["O", 0.615, 0.7136, 0.6117], ["Zr", 0.1308, 0.3592, 0.7134], ["O", 0.3772, 0.3165, 0.8688], ["O", 0.0838, 0.9738, 0.6416], ["Zr", 0.741, 0.8096, 0.572], ["O", 0.7382, 0.1858, 0.6173], ["O", 0.8009, 0.2538, 0.5117], ["O", 0.4593, 0.46, 0.6226], ["Zr", 0.3878, 0.1027, 0.7345], ["O", 0.663, 0.6755, 0.8645], ["O", 0.1825, 0.1538, 0.8688], ["O", 0.7688, 0.7805, 0.5068], ["N", 0.2562, 0.4188, 0.9458], ["Zr", 0.788, 0.4224, 0.7313], ["Zr", 0.0126, 0.9855, 0.5717], ["Al", 0.4123, 0.8962, 0.9237], ["O", 0.789, 0.9854, 0.9508], ["O", 0.0491, 0.6269, 0.8838], ["Al", 0.5613, 0.6099, 0.7275], ["O", 0.2437, 0.491, 0.5833], ["O", 0.8957, 0.8661, 0.5983], ["O", 0.228, 0.7501, 0.7202], ["Zr", 0.9782, 0.833, 0.8021], ["O", 0.615, 0.0908, 0.749], ["O", 0.3726, 0.7571, 0.6065], ["Zr", 0.6811, 0.8505, 0.8341], ["O", 0.2256, 0.2551, 0.6001], ["O", 0.9036, 0.1235, 0.7766], ["O", 0.4724, 0.464, 0.5133], ["O", 0.932, 0.7471, 0.9564], ["O", 0.4485, 0.9614, 0.5101], ["O", 0.8206, 0.4682, 0.6555], ["N", 0.7284, 0.3385, 0.7917], ["Zr", 0.2376, 0.0943, 0.6382], ["Zr", 0.647, 0.1483, 0.5549], ["O", 0.9671, 0.9562, 0.5072], ["O", 0.0513, 0.9547, 0.9195], ["Zr", 0.4553, 0.698, 0.8634], ["Zr", 0.2761, 0.2358, 0.9212], ["Zr", 0.4981, 0.8285, 0.6595], ["O", 0.2601, 0.778, 0.5148], ["N", 0.8252, 0.6179, 0.5826], ["Zr", 0.3086, 0.5982, 0.6367], ["O", 0.9524, 0.2915, 0.9546], ["N", 0.0762, 0.1692, 0.486], ["Zr", 0.9527, 0.5915, 0.632], ["O", 0.8154, 0.5118, 0.9473], ["O", 0.782, 0.8549, 0.7752], ["Zr", 0.6757, 0.1178, 0.6796], ["O", 0.7124, 0.0281, 0.8473], ["O", 0.3835, 0.9859, 0.6268], ["N", 0.3114, 0.0305, 0.9369], ["O", 0.1691, 0.8398, 0.8134], ["Zr", 0.8227, 0.4787, 0.5389], ["O", 0.4089, 0.278, 0.7628], ["O", 0.4274, 0.5864, 0.9193], ["O", 0.4496, 0.5073, 0.7534], ["Zr", 0.4899, 0.4167, 0.9086], ["Zr", 0.3421, 0.894, 0.5585], ["Zr", 0.8924, 0.2833, 0.6332], ["Zr", 0.0176, 0.0791, 0.7206], ["Zr", 0.7915, 0.848, 0.7063], ["O", 0.2852, 0.2274, 0.6906], ["Zr", 0.1834, 0.9541, 0.8756], ["O", 0.9563, 0.157, 0.5767], ["O", 0.502, 0.5061, 0.8422], ["O", 0.5254, 0.8716, 0.8794], ["Zr", 0.2214, 0.6166, 0.9135], ["O", 0.6344, 0.6336, 0.9836], ["O", 0.4647, 0.7517, 0.7972], ["Al", 0.9686, 0.2605, 0.5249], ["O", 0.8469, 0.0265, 0.6942], ["O", 0.6953, 0.5751, 0.7657], ["N", 0.2967, 0.7916, 0.8948], ["O", 0.6538, 0.9724, 0.5677], ["Zr", 0.6463, 0.5293, 0.6239], ["O", 0.6441, 0.6005, 0.4783], ["O", 0.2556, 0.5544, 0.8457], ["O", 0.1906, 0.4347, 0.7764], ["Zr", 0.3618, 0.4203, 0.804], ["O", 0.2002, 0.003, 0.568], ["O", 0.0212, 0.0049, 0.8366], ["Zr", 0.8648, 0.3565, 0.8998]]}, "structure_after_r2scan": {"lattice_angstrom": [[10.88, 0.0, 0.0], [0.0, 10.88, 0.0], [0.0, 0.0, 29.597]], "sites_fractional": [["Si", 0.0177, 0.0322, 0.4585], ["Si", 0.2114, 0.2453, 0.4616], ["Si", 0.0269, 0.5213, 0.454], ["Si", 0.228, 0.7299, 0.4643], ["Si", 0.5073, 0.0313, 0.4625], ["Si", 0.7291, 0.219, 0.4614], ["Si", 0.5221, 0.5124, 0.4662], ["Si", 0.7166, 0.731, 0.4596], ["Si", 0.1269, 0.38, 0.4083], ["Si", 0.3635, 0.1336, 0.4171], ["Si", 0.1318, 0.8822, 0.4171], ["Si", 0.3767, 0.6241, 0.4195], ["Si", 0.6236, 0.3709, 0.4178], ["Si", 0.8673, 0.1195, 0.4119], ["Si", 0.6081, 0.8759, 0.4161], ["Si", 0.8731, 0.6338, 0.4157], ["Si", 0.9954, 0.2492, 0.3669], ["Si", 0.2538, 0.0008, 0.3683], ["Si", 0.002, 0.757, 0.3695], ["Si", 0.2577, 0.5039, 0.3673], ["Si", 0.4962, 0.2512, 0.3694], ["Si", 0.7434, 0.9925, 0.3679], ["Si", 0.494, 0.7477, 0.3686], ["Si", 0.7502, 0.4992, 0.3699], ["Si", 0.125, 0.125, 0.3216], ["Si", 0.375, 0.375, 0.3216], ["Si", 0.125, 0.625, 0.3216], ["Si", 0.375, 0.875, 0.3216], ["Si", 0.625, 0.125, 0.3216], ["Si", 0.875, 0.375, 0.3216], ["Si", 0.625, 0.625, 0.3216], ["Si", 0.875, 0.875, 0.3216], ["Si", 0.0, 0.0, 0.2757], ["Si", 0.25, 0.25, 0.2757], ["Si", 0.0, 0.5, 0.2757], ["Si", 0.25, 0.75, 0.2757], ["Si", 0.5, 0.0, 0.2757], ["Si", 0.75, 0.25, 0.2757], ["Si", 0.5, 0.5, 0.2757], ["Si", 0.75, 0.75, 0.2757], ["Si", 0.125, 0.375, 0.2297], ["Si", 0.375, 0.125, 0.2297], ["Si", 0.125, 0.875, 0.2297], ["Si", 0.375, 0.625, 0.2297], ["Si", 0.625, 0.375, 0.2297], ["Si", 0.875, 0.125, 0.2297], ["Si", 0.625, 0.875, 0.2297], ["Si", 0.875, 0.625, 0.2297], ["Si", 0.0, 0.25, 0.1838], ["Si", 0.25, 0.0, 0.1838], ["Si", 0.0, 0.75, 0.1838], ["Si", 0.25, 0.5, 0.1838], ["Si", 0.5, 0.25, 0.1838], ["Si", 0.75, 0.0, 0.1838], ["Si", 0.5, 0.75, 0.1838], ["Si", 0.75, 0.5, 0.1838], ["Si", 0.125, 0.125, 0.1378], ["Si", 0.375, 0.375, 0.1378], ["Si", 0.125, 0.625, 0.1378], ["Si", 0.375, 0.875, 0.1378], ["Si", 0.625, 0.125, 0.1378], ["Si", 0.875, 0.375, 0.1378], ["Si", 0.625, 0.625, 0.1378], ["Si", 0.875, 0.875, 0.1378], ["Si", 0.0062, 0.994, 0.0894], ["Si", 0.2527, 0.2472, 0.0913], ["Si", 0.001, 0.4952, 0.0932], ["Si", 0.255, 0.7483, 0.0873], ["Si", 0.502, 0.9957, 0.0912], ["Si", 0.7551, 0.2506, 0.0895], ["Si", 0.5043, 0.4952, 0.0899], ["Si", 0.7566, 0.7487, 0.0928], ["Si", 0.1221, 0.3701, 0.0468], ["Si", 0.3754, 0.1199, 0.0443], ["Si", 0.1313, 0.8764, 0.0368], ["Si", 0.3786, 0.6111, 0.0415], ["Si", 0.6336, 0.3766, 0.04], ["Si", 0.8821, 0.1211, 0.0442], ["Si", 0.6352, 0.8725, 0.0466], ["Si", 0.8838, 0.6234, 0.0477], ["Si", 0.0197, 0.234, 0.9981], ["Si", 0.2407, 0.0303, 0.9888], ["Si", 0.0283, 0.7145, 0.9987], ["Si", 0.2301, 0.4929, 0.9966], ["Si", 0.5233, 0.2208, 0.0002], ["Si", 0.7358, 0.0197, 0.9992], ["Si", 0.529, 0.7298, 0.0028], ["Si", 0.7441, 0.5329, 0.9967], ["Zr", 0.8691, 0.6646, 0.9027], ["Zr", 0.4274, 0.3714, 0.6954], ["N", 0.9533, 0.4039, 0.5801], ["O", 0.95, 0.4174, 0.7401], ["O", 0.6657, 0.3746, 0.8908], ["O", 0.2697, 0.4668, 0.6913], ["O", 0.7502, 0.2748, 0.6834], ["O", 0.0712, 0.4758, 0.6538], ["O", 0.475, 0.8173, 0.9641], ["O", 0.7091, 0.3836, 0.585], ["Zr", 0.2996, 0.8249, 0.7606], ["Zr", 0.7304, 0.152, 0.7993], ["O", 0.1151, 0.1985, 0.7561], ["Zr", 0.6787, 0.4921, 0.8268], ["O", 0.892, 0.7441, 0.6715], ["O", 0.876, 0.1826, 0.8667], ["Zr", 0.8871, 0.9964, 0.8927], ["N", 0.1419, 0.6189, 0.9782], ["N", 0.6242, 0.1209, 0.486], ["O", 0.0206, 0.3582, 0.8521], ["O", 0.0964, 0.7064, 0.6257], ["Al", 0.1143, 0.3972, 0.6025], ["O", 0.6271, 0.119, 0.9861], ["O", 0.4165, 0.6647, 0.6891], ["O", 0.176, 0.013, 0.7012], ["O", 0.4543, 0.2137, 0.5706], ["O", 0.978, 0.8949, 0.7328], ["Zr", 0.3646, 0.3702, 0.5591], ["O", 0.294, 0.997, 0.7908], ["O", 0.6365, 0.9339, 0.6627], ["O", 0.1227, 0.6236, 0.4755], ["Zr", 0.0678, 0.8362, 0.6743], ["O", 0.0004, 0.2346, 0.6685], ["O", 0.4847, 0.1907, 0.6917], ["O", 0.9684, 0.6491, 0.7877], ["O", 0.8505, 0.5116, 0.8572], ["O", 0.4606, 0.2622, 0.9512], ["Zr", 0.06, 0.5248, 0.8216], ["O", 0.6154, 0.7494, 0.7102], ["N", 0.8534, 0.8221, 0.8624], ["O", 0.1426, 0.1532, 0.9767], ["O", 0.2731, 0.3197, 0.5037], ["Zr", 0.0386, 0.1915, 0.8202], ["O", 0.4047, 0.9254, 0.7163], ["O", 0.9737, 0.4314, 0.4946], ["O", 0.593, 0.4806, 0.6937], ["O", 0.5969, 0.6986, 0.618], ["Zr", 0.1146, 0.3661, 0.7123], ["O", 0.3737, 0.3096, 0.8683], ["O", 0.049, 0.9949, 0.6368], ["Zr", 0.7122, 0.7976, 0.5728], ["O", 0.7031, 0.1434, 0.6091], ["O", 0.8088, 0.2733, 0.5055], ["O", 0.4601, 0.4347, 0.6256], ["Zr", 0.3276, 0.1029, 0.734], ["O", 0.6465, 0.6731, 0.8605], ["O", 0.1791, 0.1516, 0.8652], ["O", 0.7397, 0.8019, 0.5071], ["N", 0.26, 0.4161, 0.945], ["Zr", 0.7692, 0.4243, 0.7291], ["Zr", 0.9938, 0.9888, 0.5658], ["Al", 0.407, 0.8912, 0.92], ["O", 0.7968, 0.9852, 0.9505], ["O", 0.0446, 0.6222, 0.884], ["Al", 0.5367, 0.6164, 0.7329], ["O", 0.2389, 0.4992, 0.5894], ["O", 0.8555, 0.8915, 0.5902], ["O", 0.1994, 0.7466, 0.707], ["Zr", 0.9655, 0.8264, 0.7982], ["O", 0.6411, 0.0729, 0.7507], ["O", 0.3521, 0.7569, 0.6111], ["Zr", 0.6786, 0.8485, 0.8351], ["O", 0.2007, 0.2628, 0.5942], ["O", 0.8964, 0.1402, 0.7724], ["O", 0.4802, 0.4667, 0.5169], ["O", 0.9343, 0.7458, 0.9564], ["O", 0.4338, 0.9991, 0.5105], ["O", 0.8068, 0.4968, 0.6605], ["N", 0.7113, 0.3365, 0.789], ["Zr", 0.2167, 0.1011, 0.6311], ["Zr", 0.5837, 0.1004, 0.5562], ["O", 0.964, 0.9538, 0.5013], ["O", 0.0572, 0.9484, 0.9113], ["Zr", 0.4434, 0.6913, 0.8576], ["Zr", 0.2735, 0.2281, 0.92], ["Zr", 0.4809, 0.8255, 0.6603], ["O", 0.2832, 0.7815, 0.5119], ["N", 0.8023, 0.6199, 0.577], ["Zr", 0.2635, 0.6165, 0.6464], ["O", 0.9508, 0.2856, 0.9526], ["N", 0.0821, 0.1668, 0.4819], ["Zr", 0.9329, 0.5953, 0.6273], ["O", 0.8143, 0.508, 0.9472], ["O", 0.7736, 0.8472, 0.7759], ["Zr", 0.6496, 0.1132, 0.6822], ["O", 0.712, 0.0235, 0.8506], ["O", 0.3639, 0.996, 0.6264], ["N", 0.3104, 0.028, 0.935], ["O", 0.1545, 0.8114, 0.8088], ["Zr", 0.8181, 0.4702, 0.5381], ["O", 0.3709, 0.2643, 0.7652], ["O", 0.4214, 0.5877, 0.9162], ["O", 0.4405, 0.4897, 0.754], ["Zr", 0.482, 0.4155, 0.9084], ["Zr", 0.346, 0.896, 0.5603], ["Zr", 0.8426, 0.2708, 0.6207], ["Zr", 0.9943, 0.092, 0.7133], ["Zr", 0.769, 0.8538, 0.7069], ["O", 0.2587, 0.2324, 0.6837], ["Zr", 0.1841, 0.9486, 0.8649], ["O", 0.9442, 0.1651, 0.5688], ["O", 0.4939, 0.4969, 0.8414], ["O", 0.5109, 0.8692, 0.8719], ["Zr", 0.219, 0.6146, 0.913], ["O", 0.6352, 0.6327, 0.9819], ["O", 0.4403, 0.7247, 0.7879], ["Al", 0.9738, 0.2619, 0.5177], ["O", 0.8277, 0.0328, 0.6909], ["O", 0.683, 0.5729, 0.7656], ["N", 0.2909, 0.7884, 0.8905], ["O", 0.5612, 0.9194, 0.5747], ["Zr", 0.6322, 0.5193, 0.6267], ["O", 0.644, 0.6029, 0.4785], ["O", 0.2486, 0.5487, 0.8452], ["O", 0.1734, 0.4335, 0.7764], ["Zr", 0.3474, 0.4113, 0.8047], ["O", 0.1867, 0.9902, 0.567], ["O", 0.0162, 0.0014, 0.8291], ["Zr", 0.8599, 0.352, 0.8987]]}, "definitions": "The barrier for holes is the channel's valence edge less the insulator's, and that for electrons is the insulator's conduction edge less the channel's. By our own rule, the glass's valence edge passes over one filled level for every 20 anions, which in oxides usually puts it 0.2 to 0.7 eV under the highest, and with nitrogen can put it further. Its conduction edge passes over up to as many empty levels that are spread over fewer than ten atoms.", "run_times": ["r²SCAN and HSE06 on the channel's crystal in our DFT code (8 atoms): 26 s on 16 vCPUs (Intel Xeon).", "melt, quench and vibrations of the glass with PET-MAD, 6 runs (103 atoms): 1,138 to 2,050 s each on 4 vCPUs (AMD EPYC, Intel Xeon).", "r²SCAN relaxation of the glass in our DFT code, 6 runs (103 atoms): 181 to 484 s each on 16 vCPUs (AMD EPYC, Intel Xeon).", "levels of the glass in our DFT code, once with HSE06 and twice with dielectric-dependent PBE0, 6 runs (103 atoms): 314 to 489 s each on 16 vCPUs (Intel Xeon).", "melt and quench of the insulator on the channel with PET-MAD, 10 runs (217 atoms): 879 to 1,432 s each on 16 vCPUs (AMD EPYC).", "r²SCAN relaxation of the stack in our DFT code, 10 runs (217 atoms): 116 to 208 s each on 16 vCPUs (AMD EPYC, Intel Xeon)."]}